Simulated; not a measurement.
{"formula": "Ag3SiS4", "space_group": "Pmn2_1", "property": "plasma frequency and Fermi velocity", "method": {"name": "r²SCAN", "program": "The DFT code and BoltzTraP2 26.3.1", "known_error": "In our tests on 28 metals, its plasma frequencies missed the measured ones by 13% in the median and were mostly too high, most of all in the magnets Fe and FeSn, at 1.7 and 2.6 times the measured."}, "notes": ["BoltzTraP2 interpolated the bands from 112 irreducible k-points. The sums over the Fermi surface are at 300 K, without spin–orbit coupling. The plasma frequency is Drude's, unscreened. All electrons are taken to have one mean free path λ, which isn't calculated. Correlations that make electrons heavier are left out."], "structure": {"cell": {"a": 7.649, "b": 6.711, "c": 6.722}, "sites": [["Ag", "2a", 0, 0.1237, 0], ["Ag", "4b", 0.2547, 0.3211, 0.4964], ["Si", "2a", 0, 0.8209, 0.5249], ["S", "2a", 0, 0.1216, 0.629], ["S", "2a", 0, 0.8122, 0.2098], ["S", "4b", 0.2321, 0.6776, 0.6266]], "relaxed_in": "r²SCAN", "starting_structure": "a calculated one from the Alexandria database"}, "values": {"plasma_frequency_eV": 1.69, "rms_fermi_velocity_1e5_m_per_s": 1.82, "resistivity_times_mean_free_path_1e-16_ohm_m2": 33.4, "lowest_plasma_frequency_eV": 1.12, "highest_plasma_frequency_eV": 2.41, "resistivity_times_mean_free_path_along_best_axis_1e-16_ohm_m2": 17.1, "resistivity_times_mean_free_path_along_worst_axis_1e-16_ohm_m2": 68.5}, "ground_state": {"method": "r²SCAN", "program": "dft", "energy_above_hull_meV_per_atom": 32, "magnetic_order": "none"}, "notes_on_the_results": {"notes": ["The plasma frequency is 2.41 eV along c, 1.24 along a and 1.12 along b, with a root mean square of 1.69. On their own k-mesh, these sums have 0.71 states per eV and atom at the Fermi level.", "The resistivity times λ is 17.1 × 10⁻¹⁶ Ω m² along c, 60.2 along a and 68.5 along b, with a harmonic mean of 33.4."]}, "run_times": {"this_property": ["r²SCAN single point with band energies, 3 runs (16 atoms, 150 k-points): from 15 s (bands at 45 k-points) to 46 s (bands at 320 k-points) on 16 vCPUs (AMD EPYC), summing to 82 s.", "BoltzTraP2, band interpolation and Boltzmann transport, 2 runs (16 atoms, 6 bands): 2 s (45 irreducible k-points) and 2 s (112 irreducible k-points) on 4 vCPUs (AMD EPYC).", "Together these used 22 vCPU-minutes."]}}